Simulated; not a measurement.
{"formula": "GdSb2", "space_group": "Cmce", "property": "altermagnetism and spin splitting", "method": {"name": "r²SCAN+rVV10", "program": "dft", "known_error": "Its classing of a given order agreed with a second analysis for all 137 antiferromagnets in our tests, so it is as sure as the calculated order and structure."}, "notes": ["The values leave out spin–orbit coupling."], "caution": "The crystal's structure or ground state is in some doubt; see the notes after the results.", "structure": {"cell": {"a": 6.162, "b": 6.027, "c": 18.042}, "sites": [["Gd", "8f", 0, 0.1435, 0.1104], ["Sb", "8e", 0.25, 0.3763, 0.25], ["Sb", "8f", 0, 0.1383, 0.4367]], "relaxed_in": "r²SCAN+rVV10", "starting_structure": "a calculated one from the Open Quantum Materials Database"}, "values": {"is_altermagnet": false, "largest_spin_moment_within_a_sphere_μB": 7.1, "best_other_order_less_best_altermagnet_meV_per_magnetic_atom": -7.9}, "ground_state": {"method": "r²SCAN+rVV10", "program": "dft", "energy_above_hull_meV_per_atom": 14, "magnetic_order": "antiferromagnetic"}, "notes_on_the_results": {"notes": ["In the calculated order, spins are opposed in half of the Gd–Gd pairs at 4.31 Å and in none at 4.34 Å. The real crystal's pattern can be another.", "It isn't an altermagnet, since a translation takes one spin's atoms to the other's, which makes the two spins' bands the same at every k-point. Of the orders that were searched, the best altermagnet lies 7.9 meV per Gd higher. That compares the best order of each sort on the structure and k-points of the search's rougher runs, and so leaves out what each gains by relaxing.", "The remaining notes are on the crystal's structure and ground state.", "r²SCAN+rVV10 can choose the wrong magnetic order in a metal."]}}